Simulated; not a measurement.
{"formula": "Cs2NaBiCl6", "space_group": "Fm-3m", "property": "Seebeck coefficient against doping and temperature", "of": {"carriers": "holes"}, "method": {"name": "Boltzmann equation at a constant relaxation time, on HSE06's bands with spin–orbit coupling, as our own script fitted them to its levels and r²SCAN's", "program": "The DFT code and BoltzTraP2 26.3.1", "known_error": "In our only tests with gaps over 1 eV in r²SCAN, on three oxides and TiCoSb, whose gaps reach 2.2 eV, it fell short of all 14 measured coefficients, typically by a third."}, "notes": ["BoltzTraP2 interpolated the bands from 43 k-points that symmetry leaves distinct, and misses further points near the edges by about 1 meV.", "Each mass is that of one parabolic band with as many holes and the same conductivity or Seebeck coefficient.", "While one sign of carrier conducts, the coefficient depends on how the relaxation time changes with energy, and not on its length. The second set of values has scattering in proportion to the density of states, which in doped crystals missed measurements by more, nearly always falling short, and sometimes had the wrong sign.", "The highest power factor is sought among the dopings of 10¹⁷ to 10²¹ per cm³ that give the coefficient the carriers' own sign, and leave the Fermi level within 0.5 eV of the gap.", "Doping only moves the Fermi level in the static crystal's bands, which is crude at 10²¹ per cm³. Phonon drag and polarons are left out, and whether the crystal can be so doped or so heated isn't calculated.", "The remaining notes are on the crystal's structure and ground state.", "Without spin–orbit coupling, the gap in r²SCAN+rVV10 of a compound of Pb, Bi or Po can be far wider than the real one, as it is in PbTe and Bi₂Te₃.", "With spin–orbit coupling a gap in r²SCAN+rVV10 is usually too narrow, so it needn't be nearer the real one than the gap without."], "structure": {"cell": {"a": 10.767}, "sites": [["Cs", "8c", 0.25, 0.25, 0.25], ["Na", "4a", 0, 0, 0], ["Bi", "4b", 0.5, 0.5, 0.5], ["Cl", "24e", 0.2502, 0, 0]], "relaxed_in": "r²SCAN+rVV10", "starting_structure": "a measured one from the Crystallography Open Database"}, "values": {"net_doping_per_cm3": [1e+18, 1e+19, 1e+20, 1e+21], "seebeck_coefficient_microvolt_per_K": {"300 K": [726, 527, 328, 123], "600 K": [760, 561, 362, 156], "900 K": [773, 575, 376, 169]}, "seebeck_coefficient_with_scattering_by_density_of_states_microvolt_per_K": {"300 K": [741, 542, 344, 145], "600 K": [795, 597, 398, 198], "900 K": [825, 627, 428, 227]}, "conductivity_over_relaxation_time_1e18_per_ohm_m_s": {"300 K": [0.011, 0.11, 1.1, 10], "600 K": [0.0099, 0.099, 0.99, 9.4], "900 K": [0.0091, 0.091, 0.9, 8.6]}, "fermi_level_below_the_valence_band_top_eV": {"300 K": [-0.17, -0.11, -0.05, 0.03], "600 K": [-0.37, -0.25, -0.13, 0.01], "900 K": [-0.58, -0.4, -0.22, -0.02]}, "conductivity_mass_in_electron_masses": {"300 K": [2.6, 2.6, 2.6, 2.7], "600 K": [2.8, 2.8, 2.9, 3.0], "900 K": [3.1, 3.1, 3.1, 3.3]}, "seebeck_mass_in_electron_masses": {"300 K": [6.0, 6.0, 5.9, 4.7], "600 K": [3.9, 3.9, 3.9, 3.2], "900 K": [2.9, 2.9, 2.9, 2.4]}, "highest_power_factor_over_relaxation_time_1e10_W_per_m_K2_s": {"300 K": 19, "600 K": 24, "900 K": 25}, "doping_at_that_power_factor_per_cm3": {"300 K": 5e+20, "600 K": 7e+20, "900 K": 8e+20}, "seebeck_coefficient_at_that_power_factor_microvolt_per_K": {"300 K": 182, "600 K": 188, "900 K": 194}, "gap_of_these_bands_eV": 3.72}, "ground_state": {"method": "r²SCAN+rVV10", "program": "dft", "energy_above_hull_meV_per_atom": 0, "magnetic_order": "none"}, "notes_on_the_results": {"notes": ["The bands are r²SCAN's, corrected by a fit to HSE06's own levels at 41 k-points. Near the edges the fit misses a point that is left out of it by about 1 meV, on average.", "The bands have a gap of 3.72 eV, against a gap of 3.22 eV in r²SCAN with spin–orbit coupling.", "Within 0.3 eV of their top, the valence bands have maxima at W (one valley). Valleys with a barrier of under 15 meV between them count as one."]}, "run_times": {"this_property": ["r²SCAN single point, 2 runs (10 atoms): 4 s (3×3×3 k-mesh) and 4 s (5×5×5 k-mesh) on 4 vCPUs (AMD EPYC).", "r²SCAN single point with band energies, 2 runs (10 atoms, 3×3×3 k-mesh): 6 s (bands at 22 k-points) and 10 s (bands at 13 k-points) on 4 vCPUs (AMD EPYC).", "r²SCAN+SOC single point with band energies, 2 runs (10 atoms, 3×3×3 k-mesh): 7 s (bands at 10 k-points) and 23 s (bands at 73 k-points) on 16 vCPUs.", "r²SCAN+SOC single point with band energies (10 atoms, 3×3×3 k-mesh, bands at 3 k-points): 18 s on 4 vCPUs (Intel Xeon).", "Gaussian-process model of a hybrid's correction to the bands, 3 runs: 1 s each on 4 vCPUs (Intel Xeon), summing to 3 s.", "HSE06+SOC single point with band energies, 2 runs (10 atoms, 16 k-points, light settings): 77 s (bands at 17 k-points) and 78 s (bands at 21 k-points) on 16 vCPUs (Intel Xeon).", "BoltzTraP2, band interpolation and Boltzmann transport (10 atoms, 7 bands, 43 irreducible k-points): 4 s on 4 vCPUs (Intel Xeon).", "BoltzTraP2, band interpolation and search for valleys (10 atoms, 7 bands, 43 irreducible k-points): 2 s on 4 vCPUs (AMD EPYC).", "Together these used 53 vCPU-minutes."]}}